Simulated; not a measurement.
{"formula": "CaNiRuGa2", "space_group": "I-4m2", "property": "electric field gradients and quadrupole couplings", "method": {"name": "r²SCAN", "program": "our DFT code", "known_error": "In our tests on 74 crystals, 83 quadrupole couplings of various elements lay typically 10% from the measured ones, and within 25% four times in five, though small ones can be far off."}, "notes": ["The gradients are for atoms at rest. Vzz is the tensor's principal value of largest size. A coupling is the size of eQVzz/h, for the isotope's tabulated quadrupole moment Q (Stone, IAEA, INDC(NDS)-0833, 2021).", "The gradient at Ni is less sure than the known error says. In our repeats of gradients over 0.3 × 10²¹ V/m² that passed our other checks, our DFT code's and VASP's sizes differed by over a quarter at 17 of 48 sites of Ni and 12 of 44 of Ir, against 4% of all others."], "caution": "Some of these results are doubtful; see the notes after them.", "values": {"sites": {"Ca": {"Vzz_1e21_V_per_m2": -2.9, "asymmetry": 0.0, "isotope": "43Ca", "quadrupole_coupling_size_MHz": 2.86, "highest_NQR_line_MHz": 0.613}, "Ni": {"Vzz_1e21_V_per_m2": 1.41, "asymmetry": 0.0, "isotope": "61Ni", "quadrupole_coupling_size_MHz": 5.53, "highest_NQR_line_MHz": 2.76}, "Ru": {"Vzz_1e21_V_per_m2": 5.05, "asymmetry": 0.0, "isotope": "101Ru", "quadrupole_coupling_size_MHz": 56.1, "highest_NQR_line_MHz": 16.8}, "Ga": {"Vzz_1e21_V_per_m2": -5.99, "asymmetry": 0.33, "Vzz_axis": "at right angles to c", "isotope": "69Ga", "quadrupole_coupling_size_MHz": 24.8, "highest_NQR_line_MHz": 12.6}}}, "structure": {"cell": {"a": 4.165, "c": 10.066}, "sites": [["Ca", "2a", 0, 0, 0], ["Ni", "2c", 0, 0.5, 0.25], ["Ru", "2d", 0, 0.5, 0.75], ["Ga", "4e", 0, 0, 0.3683]], "relaxed_in": "r²SCAN", "starting_structure": "a calculated one from the Alexandria database"}, "ground_state": {"method": "r²SCAN", "program": "our DFT code", "energy_above_hull_meV_per_atom": 21, "magnetic_order": "none"}, "notes_on_the_results": {"notes": ["By Löwdin's projections, Ga's p orbital along the axis of Vzz holds 0.82 electrons, and the two across it 0.81 each on average. These counts move charge from anions to cations, so they compare only between sites with like neighbours, and to about 0.03 electron. In our tests an imbalance of under 0.2 electron followed the gradient poorly.", "At Ca, Ni and Ru, a coarser mesh of k-points may change the gradient by up to a quarter, or by 0.04 × 10²¹ V/m² where it is small."]}, "run_times": {"this_property": ["Our DFT code, r²SCAN single point with electric field gradients, 2 runs (5 atoms): 25 s (2,025 k-points) and 44 s (4,608 k-points) on 4 vCPUs (AMD EPYC).", "Our DFT code, r²SCAN single point (5 atoms, 972 k-points): 19 s on 4 vCPUs (AMD EPYC).", "Together these used 5.9 vCPU-minutes."]}}